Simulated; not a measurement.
{"formula": "Mo2N", "space_group": "Pmmn", "property": "surface energy and work function", "of": {"face": "(0 1 1)", "termination": "Mo, with MoN at 0.97 Å beneath it as cut"}, "method": {"name": "r²SCAN on a slab", "program": "dft", "known_error": "In our r²SCAN tests, work functions were 0.2 eV too low on average and up to 0.7 (37 faces of 16 crystals), and five elements' mean surface energies within 21% of measurement; compounds' are untested."}, "notes": ["The surface stress is rough: in our test on one face of a metal, it went from 0.8 to 1.9 N/m with the mesh and the thickness.", "The cut breaks 47.7 Mo–Mo (2.69 to 3.21 Å) and 9.5 Mo–N (2.11 Å) bonds per nm², for the two new faces together.", "The slab is bare and stoichiometric. A learned potential (PET-OMat) chose its cut and starting positions, from which r²SCAN relaxed it. A reconstruction may have been missed, and no other thickness was tried."], "structure": {"origin_choice": 2, "cell": {"a": 2.882, "b": 4.187, "c": 5.944}, "sites": [["Mo", "2a", 0.25, 0.25, 0.1166], ["Mo", "2a", 0.25, 0.25, 0.6646], ["N", "2b", 0.25, 0.75, 0.6208]], "relaxed_in": "r²SCAN", "starting_structure": "a calculated one from the Open Quantum Materials Database", "slab": {"atoms": 30, "thickness_A": 17.1, "surface_cell": {"a": 2.88, "b": 7.27, "gamma": 90.0}}}, "values": {"surface_energy_J_per_m2": 3.28, "work_function_eV": 4.34, "tensile_surface_stress_averaged_over_directions_N_per_m": -0.5, "outer_atoms_move_out_from_slab_middle_A": {"Mo": -0.46}}, "measured": ["Measured on Mo2N (phase not stated): work function 5.33 eV."], "ground_state": {"method": "r²SCAN", "program": "dft", "energy_above_hull_meV_per_atom": 2, "magnetic_order": "none"}, "notes_on_the_results": {"notes": ["Another cut of this face gives 2.87 J/m²."]}, "run_times": {"this_property": ["The learned potential PET-OMat, first guess at the structure, which DFT may not use (6 atoms): 9 s on 4 vCPUs (Intel Xeon).", "The learned potential PET-OMat, screening and relaxations of candidate slabs, 3 runs (at most 112 atoms): from 42 s (1 face) to 2.4 min (13 faces) on 16 vCPUs (AMD EPYC), summing to 4.1 min.", "r²SCAN relaxation in a fixed cell, 4 runs (cell with vacuum): from 15 s (18 atoms, 117 k-points, 4 steps) to 35 s (30 atoms, 65 k-points, 8 steps) on 16 vCPUs (AMD EPYC), summing to 1.8 min.", "r²SCAN single point, 6 runs: from 11 s (6 atoms, 3,040 k-points) to 39 s (30 atoms, 152 k-points, cell with vacuum) on 16 vCPUs (AMD EPYC), summing to 2.4 min.", "r²SCAN single point (6 atoms, 2,717 k-points): 21 s on 4 vCPUs (AMD EPYC).", "Together these used 2.2 vCPU-hours.", "These runs were for 4 cuts of its faces together."]}}